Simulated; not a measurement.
{"fragment": "Ni", "formula": "Ni", "covered_by": "Al(CH3)*, 6 in the cell, or 6.4 a nm²", "face": "NiAl(110)", "about": "Part of a network of reactions for the thermal atomic layer deposition of NiAl on itself. The slab was cut from the crystal at rev-vdW-DF2's lattice (a = 2.881 Å), and is 6.2 Å thick, with its lowest 50% of atoms held and Al and Ni outermost. In rev-vdW-DF2 it had the lowest surface energy of 8 endings of 5 low-index faces that aren't polar, each in its smallest cell, at chemical potentials midway between those of the film's equilibria with its two neighbouring solids. In rev-vdW-DF2's tests of this slab with Cl, CO and an adatom, a finer k-mesh than the energies' moved an energy of adsorption by up to 0.02 eV (1.2%), a wider cell (where the site was the same) by 0.01 eV (1.1%), and more held layers by 0.04 eV (2.9%), where the percentages are of those energies' mean size.", "method": "Plane-wave PAW DFT in our DFT code. rev-vdW-DF2 made the structures and vibrations, from starts that learned potentials proposed, and r²SCAN+rVV10, optB88-vdW and RPBE are single points on those structures. optB88-vdW is close kin to rev-vdW-DF2, so their agreement shows little. RPBE has no dispersion, so it binds large fragments too weakly, to the slab and to each other. A star marks what is adsorbed. Energies are electronic, with no zero-point energy unless they say so. PET-MAD ran with D3 dispersion. The slab is Al32Ni32, with its lowest 32 atoms held, in a cell of 0.94 nm² by 25 Å, with a dipole correction. Its k-mesh is 2×2 shifted for structures and 3×3 for energies, which are extrapolated from a Gaussian smearing of 0.2 eV. Each energy had a search for lower electronic states. rev-vdW-DF2's also tested for a magnet, and the other methods have spin only where it found one. In a bond or a structure the slab's atoms are marked (s) and the layer's (l), and z is from the slab's highest atom under the layer alone. Atoms count as bonded within 1.22 times the sum of their covalent radii plus 0.1 Å, and hollows of different stacking aren't told apart. Wavenumbers are with the slab held still, so by the reduced mass the stretch of a bond to one of its atoms is too low, by up to about half where that atom is much the lighter. The layer is held still too, so the stretch of a heavy atom's bond to one of its light atoms can be several times too low. The layer's copies are spectators, and whatever the equation names is added to them. Every structure has that same count, which stay whole on the slab but are arranged anew, and its energy is taken against the layer alone, as its own search arranged it, which needn't be the lowest way. What is added can squeeze the spectators into the rest of a small cell, which can cost more than on a wide face at this coverage. Only a metal atom that is added, bare or in a complex, may bond to spectators, and not if one of its ligands is their like. Any other bond to one counts as another species, and so as another step. Whether such a layer would form, or last at a process's temperature, isn't tested here.", "the_layer_alone_in_rev-vdW-DF2": {"copies_by_their_bonds": {"Al to 2 Al and 2 Ni": 6}, "contacts_of_bonding_length_between_copies": {"Al–Al": 4}}, "known_errors": ["Against 9 binding energies of H, O and small molecules on Ru, Rh and Ir, derived from measurements, the mean absolute error was 0.33 eV (29% of the mean size) in rev-vdW-DF2, 0.49 (43%) in r²SCAN+rVV10, 0.33 (29%) in optB88-vdW and 0.29 (25%) in RPBE. In rev-vdW-DF2, all of them were too strong. RPBE's error is mostly that of NH₃ and two alkanes, which it binds too weakly or not at all. In rev-vdW-DF2, 7 differences between them of over 0.2 eV (0.61 on average) were 25% off, and 100% had the right sign. So rev-vdW-DF2 missed our pass mark (0.2 eV and 25%, with differences under 50% off and 85% right in sign). Trends between faces are barely tested. No measured case had a halogen, a precursor or a large ligand, or was on Mo or a compound.", "That check is of clean faces. Among spectators only two values were checked, water's binding among O on Ru and CO's barrier to burning among O on Rh (with 0.44 of a layer, against the measured 0.5), and the mean absolute error was 0.18 eV (20% of the mean size) in rev-vdW-DF2, 0.33 (37%) in r²SCAN+rVV10, 0.18 (21%) in optB88-vdW and 0.27 (30%) in RPBE. These are too few for a pass.", "A lower arrangement may exist. A fragment that is no step's reactant has seldom had such a start.", "Of 161 random states and tops on covered faces, a search twice as long from another seed found one lower by over 0.1 eV for 29 (18%), by 1.12 eV at most, and only a higher one for 25. It found one for 1 of the 2 that had none.", "In 14 random cases with no spin in the narrower cells, VASP's r²SCAN+rVV10 gave the saddles' heights over their two ends within 0.008 eV of this program's on average (1.0% of their mean size), and 0.04 eV at worst."], "search": "The learned potential PET-MAD relaxed 72 starts, and then 32 changes to the lowest. Another learned potential relaxed the lowest again. DFT relaxed 3 of the proposed structures.", "reaction": "Ni(solid) → Ni*", "its_energy_eV": {"covered": {"rev-vdW-DF2": -0.54, "r²SCAN+rVV10": -0.46, "optB88-vdW": -0.54, "RPBE": -0.45, "range": "0.09 eV, 18% of their mean size (0.08 eV without RPBE)", "signs": "agree"}, "clean": {"rev-vdW-DF2": 0.96, "r²SCAN+rVV10": 1.2, "optB88-vdW": 0.92, "RPBE": 0.87}}, "rise_from_the_clean_face_eV": {"rev-vdW-DF2": -1.5, "r²SCAN+rVV10": -1.66, "optB88-vdW": -1.46, "RPBE": -1.32, "range": "0.34 eV, 23% of their mean size (0.20 eV without RPBE)", "signs": "agree"}, "in_rev-vdW-DF2": {"bonded": "Ni to 2 Al and 2 Ni; Ni to a spectator's Al (×4)", "bonded_on_the_clean_face": "Ni to 2 Al and 2 Ni", "bonds_to_the_slab_Å": {"Ni1–Al(s)": [2.31, 2.33], "Ni1–Ni(s)": [2.62, 2.62]}, "bader_charge_e": -2.53, "work_function_eV": {"the_layer_alone": 4.16, "with_it": 4.44}, "wavenumbers_cm-1": "204 214 217", "to_the_nearest_spectators_Å": ["Ni1–Al(l) 2.42", "Ni1–Al(l) 2.42", "Ni1–Al(l) 2.44", "Ni1–Al(l) 2.44"], "structure_Å": "Ni1 0.00 0.00 1.52; Al(s) 0.85 1.20 -0.26; Al(s) -0.94 -1.33 -0.15; Ni(s) -1.71 1.15 -0.10; Ni(s) 1.65 -1.23 -0.10; Al(l) 2.38 0.30 1.80; Al(l) -0.51 2.35 1.79; Al(l) 0.65 -2.32 1.89; Al(l) -2.41 -0.16 1.90"}, "run_times": ["a search for a fragment's layers with the learned potential PET-MAD (119 atoms): 1,716 s on 16 vCPUs (AMD EPYC).", "anneals by molecular dynamics, and relaxations with a learned potential, and not DFT (94 atoms): 139 s on one shared H100.", "relaxations with a learned potential, and not DFT, 2 runs (94 to 95 atoms): 1 s each on one shared H100.", "rev-vdW-DF2 relaxation of a slab in our DFT code, 8 runs (94 to 95 atoms): 79 to 172 s each on 16 vCPUs (AMD EPYC).", "rev-vdW-DF2 single point on a slab in our DFT code, with a search for lower electronic states, 3 runs (94 to 95 atoms): 32 to 418 s each on 16 vCPUs (AMD EPYC, Intel Xeon).", "a search for a fragment's poses with the learned potential PET-MAD (65 atoms): 42 s on 16 vCPUs (AMD EPYC).", "a search for a fragment's poses among spectators with the learned potential PET-MAD (95 atoms): 412 s on 16 vCPUs (Intel Xeon).", "r²SCAN+rVV10 single point on a slab in our DFT code, with a search for lower electronic states, 2 runs (94 to 95 atoms): 92 to 104 s each on 16 vCPUs (AMD EPYC).", "optB88-vdW single point on a slab in our DFT code, with a search for lower electronic states, 2 runs (94 to 95 atoms): 35 to 36 s each on 16 vCPUs (AMD EPYC).", "RPBE single point on a slab in our DFT code, with a search for lower electronic states, 2 runs (94 to 95 atoms): 22 to 103 s each on 16 vCPUs (AMD EPYC, Intel Xeon).", "rev-vdW-DF2 force constants of an adsorbate by finite differences in our DFT code (95 atoms): 61 s on 16 vCPUs (AMD EPYC)."]}